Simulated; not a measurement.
{"formula": "NaCdAs", "space_group": "Pnma", "property": "Seebeck coefficient against doping and temperature", "of": {"carriers": "holes"}, "method": {"name": "Boltzmann equation at a constant relaxation time, on HSE06's bands with spin–orbit coupling, as our own script fitted them to its levels and r²SCAN's", "program": "The DFT code and BoltzTraP2 26.3.1", "known_error": "In our tests on five undoped semimetals at 300 K, it had the wrong sign in two, and missed the measured coefficients by 8 to 79 μV/K, while it gave another, Fe₂VAl, a false gap of about 1 eV. In later tests with the DFT code on ScAs and WSi₂, whose bands overlap by over 1 eV, it had the right signs, and missed their small coefficients by up to 7 μV/K. In our tests on 16 doped crystals with gaps under 1 eV in r²SCAN, it missed 66 measured coefficients by 20 μV/K in the median, and nine in ten by under 70."}, "notes": ["BoltzTraP2 interpolated the bands from 120 k-points that symmetry leaves distinct, and misses further points near the edges by about 3 meV.", "The undoped values hang on the gap, and the coefficient above all on the assumption that electrons and holes have the same relaxation time. At 300 K they hold only for a perfect crystal, since a real one's defects can outnumber so few carriers.", "Each mass is that of one parabolic band with as many holes and the same conductivity or Seebeck coefficient. Those are of the holes alone, and count the undoped crystal's own among them.", "The values without an axis are for grains of all orientations side by side.", "While one sign of carrier conducts, the coefficient depends on how the relaxation time changes with energy, and not on its length. The second set of values has scattering in proportion to the density of states, which in doped crystals missed measurements by more, nearly always falling short, and sometimes had the wrong sign.", "Doping only moves the Fermi level in the static crystal's bands, which is crude at 10²¹ per cm³. Phonon drag and polarons are left out, and whether the crystal can be so doped or so heated isn't calculated."], "caution": "Some of these results are doubtful; see the notes after them.", "values": {"net_doping_per_cm3": [1e+18, 1e+19, 1e+20, 1e+21], "seebeck_coefficient_microvolt_per_K": {"300 K": [372, 245, 117, 40], "600 K": [-92, 280, 196, 77], "900 K": [-101, 69, 245, 108]}, "seebeck_coefficient_with_scattering_by_density_of_states_microvolt_per_K": {"300 K": [-274, 72, 58, 13], "600 K": [-128, -232, -1, 29], "900 K": [-77, -131, -177, 35]}, "seebeck_coefficient_by_axis_microvolt_per_K": {"a": {"300 K": [376, 248, 117, 34], "600 K": [-75, 288, 192, 67], "900 K": [-90, 87, 237, 96]}, "b": {"300 K": [365, 230, 111, 39], "600 K": [-82, 278, 191, 78], "900 K": [-93, 80, 243, 115]}, "c": {"300 K": [379, 270, 125, 47], "600 K": [-119, 273, 209, 85], "900 K": [-118, 37, 256, 112]}}, "conductivity_over_relaxation_time_1e18_per_ohm_m_s": {"300 K": [0.055, 0.47, 3.7, 30], "600 K": [0.35, 0.44, 3.6, 30], "900 K": [1.2, 0.85, 3.4, 29]}, "conductivity_over_relaxation_time_by_axis_1e18_per_ohm_m_s": {"a": {"300 K": [0.054, 0.46, 3.8, 28], "600 K": [0.31, 0.43, 3.5, 27], "900 K": [0.99, 0.76, 3.3, 25]}, "b": {"300 K": [0.075, 0.62, 4.4, 34], "600 K": [0.39, 0.54, 4.2, 34], "900 K": [1.3, 0.96, 4.0, 33]}, "c": {"300 K": [0.036, 0.32, 3.0, 30], "600 K": [0.34, 0.36, 3.0, 29], "900 K": [1.2, 0.81, 3.0, 28]}}, "undoped_seebeck_coefficient_microvolt_per_K": {"300 K": -223, "600 K": -135, "900 K": -110}, "undoped_seebeck_coefficient_with_scattering_by_density_of_states_microvolt_per_K": {"300 K": -207, "600 K": -96, "900 K": -69}, "undoped_seebeck_coefficient_by_axis_microvolt_per_K": {"a": {"300 K": -214, "600 K": -126, "900 K": -101}, "b": {"300 K": -213, "600 K": -128, "900 K": -104}, "c": {"300 K": -243, "600 K": -150, "900 K": -125}}, "undoped_conductivity_over_relaxation_time_1e18_per_ohm_m_s": {"300 K": 0.049, "600 K": 0.48, "900 K": 1.3}, "undoped_conductivity_over_relaxation_time_by_axis_1e18_per_ohm_m_s": {"a": {"300 K": 0.044, "600 K": 0.41, "900 K": 1.1}, "b": {"300 K": 0.056, "600 K": 0.54, "900 K": 1.4}, "c": {"300 K": 0.048, "600 K": 0.48, "900 K": 1.3}}, "undoped_carriers_of_each_sign_per_cm3": {"300 K": 5.1e+16, "600 K": 7.8e+17, "900 K": 2.8e+18}, "fermi_level_below_the_valence_band_top_eV": {"300 K": [-0.05, 0.01, 0.1, 0.34], "600 K": [-0.17, -0.07, 0.07, 0.33], "900 K": [-0.26, -0.16, 0.02, 0.31]}, "conductivity_mass_in_electron_masses": {"300 K": [0.54, 0.6, 0.75, 0.92], "600 K": [0.72, 0.73, 0.79, 0.94], "900 K": [0.81, 0.81, 0.84, 0.97]}, "seebeck_mass_in_electron_masses": {"300 K": [0.57, 0.66, 0.94, 1.3], "600 K": [0.88, 0.9, 1.0, 1.3], "900 K": [1.0, 1.1, 1.1, 1.3]}, "highest_power_factor_over_relaxation_time_1e10_W_per_m_K2_s": {"300 K": 5.1, "600 K": 18, "900 K": 34}, "doping_at_that_power_factor_per_cm3": {"300 K": 1e+20, "600 K": 9e+20, "900 K": 9e+20}, "seebeck_coefficient_at_that_power_factor_microvolt_per_K": {"300 K": 102, "600 K": 83, "900 K": 116}, "with_a_coefficient_of_at_least_100_microvolt_per_K": {"highest_power_factor_over_relaxation_time_1e10_W_per_m_K2_s": {"600 K": 18}, "doping_at_that_power_factor_per_cm3": {"600 K": 5e+20}, "seebeck_coefficient_at_that_power_factor_microvolt_per_K": {"600 K": 101}}, "gap_of_these_bands_eV": 0.14}, "structure": {"cell": {"a": 7.549, "b": 4.461, "c": 8.071}, "sites": [["Na", "4c", 0.018, 0.25, 0.1741], ["Cd", "4c", 0.1507, 0.25, 0.5749], ["As", "4c", 0.2782, 0.25, 0.8912]], "relaxed_in": "r²SCAN", "starting_structure": "a measured one from the Crystallography Open Database"}, "ground_state": {"method": "r²SCAN", "program": "dft", "energy_above_hull_meV_per_atom": 0, "magnetic_order": "none"}, "notes_on_the_results": {"notes": ["The bands are r²SCAN's, corrected by a fit to HSE06's own levels at 39 k-points. Near the edges the fit misses a point that is left out of it by about 5 meV, on average.", "The bands have a gap of 0.14 eV, against next to no gap or overlap in r²SCAN with spin–orbit coupling. A narrow gap or an overlap can change much with the method, and these results with it. HSE06 was made self-consistent on a thin k-mesh, which can widen a narrow gap by about 0.05 eV.", "Within 0.3 eV of their top, the valence bands have maxima at Γ (one valley) and at Γ (one valley, 0.09 eV lower).", "The undoped crystal's own electrons and holes change the coefficient by 10 μV/K or more up to 10¹⁸ per cm³ at 300 K, up to 10¹⁹ at 600 K and up to 10²⁰ at 900 K, and the second set's often at heavier doping and lower temperature too. Those values, of which some even have their sign reversed, hang on the gap, and on giving electrons and holes the same relaxation time.", "The highest power factor is sought among the dopings of 10¹⁷ to 10²¹ per cm³ that give the coefficient the carriers' own sign, and leave the Fermi level within 0.5 eV of the gap. At 600 K its coefficient is under 100 μV/K in size, so the carriers' own conduction of heat would leave a poor thermoelectric.", "The remaining notes are on the crystal's structure and ground state.", "Learned potentials relaxed some other structures of this formula and put them higher, and DFT didn't calculate them, so one may still be lower.", "In r²SCAN, a gap as narrow as this crystal's is often half the real one, or less."]}, "run_times": {"this_property": ["r²SCAN+SOC single point with band energies, 7 runs (12 atoms, 192 k-points): from 21 s (bands at 41 k-points) to 64 s (bands at 36 k-points) on 16 vCPUs, summing to 4.6 min.", "Gaussian-process model of a hybrid's correction to the bands, 3 runs: 1 s each on 4 vCPUs (AMD EPYC), summing to 3 s.", "HSE06+SOC single point with band energies, 3 runs (12 atoms, 16 k-points, light settings): from 96 s (bands at 9 k-points) to 2.2 min (bands at 12 k-points) on 32 vCPUs (Intel Xeon), summing to 5.7 min.", "BoltzTraP2, band interpolation and Boltzmann transport (12 atoms, 8 bands, 120 irreducible k-points): 6 s on 4 vCPUs (AMD EPYC).", "BoltzTraP2, band interpolation and search for valleys (12 atoms, 8 bands, 120 irreducible k-points): 6 s on 4 vCPUs (AMD EPYC).", "Together these used 4.3 vCPU-hours."]}}